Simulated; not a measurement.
{"formula": "Sr2ZnGe2Si", "space_group": "P6_3/mmc", "property": "band gap", "method": {"name": "HSE06, without phonons or spin–orbit coupling", "program": "dft", "known_error": "In our tests HSE06 closed several narrow gaps, of up to 0.3 eV, and an optical one of 0.75 eV. A zero can also be false where the real crystal has a lower symmetry."}, "caution": "The crystal's structure or ground state is in some doubt; see the notes after the results.", "values": {"band_gap_eV": 0.0}, "structure": {"cell": {"a": 4.223, "c": 19.03}, "sites": [["Sr", "4e", 0, 0, 0.132], ["Zn", "2c", "1/3", "2/3", 0.25], ["Ge", "4f", "1/3", "2/3", 0.0251], ["Si", "2d", "1/3", "2/3", 0.75]], "relaxed_in": "r²SCAN", "starting_structure": "a calculated one, made by putting other elements into a structure from the Materials Project or the Crystallography Open Database and relaxing it with the learned potential PET-OMat"}, "ground_state": {"method": "r²SCAN", "program": "dft", "energy_above_hull_meV_per_atom": 21, "band_gap_eV": 0.0, "magnetic_order": "none"}, "notes_on_the_results": {"notes": ["The valence and conduction bands overlap, by at least 0.22 eV.", "The remaining notes are on the crystal's structure and ground state.", "The ground state's bands, in r²SCAN, touch or overlap only slightly, and that functional can close a real gap."]}, "run_times": {"this_property": ["HSE06 single point with band energies (12 atoms, 98 k-points, bands at 7 k-points): 62 s on 16 vCPUs (AMD EPYC)."]}}